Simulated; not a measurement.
{"conductor": "NiSi (MnP type)", "space_group": "Pnma", "boundary": "(110) twin boundary", "disorientation_deg": 67, "series": ["The resistance of grain boundaries in NiSi (MnP type): twins by 180° about the boundary's normal", "The resistance of the (110) twin boundary in MnP type conductors"], "method": "Landauer transmission at zero bias between two semi-infinite perfect crystals, from plane-wave PAW DFT in our DFT code, in r²SCAN, PBEsol and LAK (the meta-GGA of Lebeda, Aschebrock and Kümmel), all on one structure. The junction's potential comes from a slab of 138 atoms, with about 15 Å or more of each crystal, k-points that span 38 Å or more, a Gaussian smearing of 0.1 eV and no search for lower electronic states. The program then solved that slab again with Fermi–Dirac occupations at 300 K, on k-points that it chose for an error of 1% in the resistance (146 inequivalent ones in r²SCAN, where the table of runs counts the first run's). Each crystal's potential comes from a bulk run of its own. The plane waves fade out smoothly around 480 eV in r²SCAN, 360 eV in PBEsol and 570 eV in LAK. The conductance per area, G, is averaged over the electrons' energies at 300 K, with the atoms at rest, and is summed over 1,221 inequivalent k-points in r²SCAN, which the program refined. With G₁ and G₂ the perfect crystals' ballistic conductances, the specific resistance is 1/G − (1/G₁ + 1/G₂)/2, a formula that takes the arriving electrons' directions to be randomised. 1 fΩ m² is 10⁻¹⁵ Ω m².", "structure_found_by": "The clean boundary is flat, ordered and at 0 K. 999 trials on interatomic potentials, ranked by the learned potential PET-MAD, proposed its forms, at the crystal's own composition. r²SCAN relaxed the best in a periodic bicrystal, whose boundaries are about 13 Å apart, and this is the lowest that ended soundly, or the simplest that ties with it. It was then set between two perfect crystals at r²SCAN's lattice, which were held at the offset of that bicrystal's grains, and r²SCAN relaxed the 18 Å between them again, in a slab with about 7 Å or more of each.", "tests": "On 15 ordered grain boundaries in 11 conductors, 25 Å of each crystal in the slab changed the resistance by at most 0.5%. Relaxing a region about 10 Å thicker around each of those boundaries changed its resistance by at most 2%. As a second code, SIESTA with TBtrans repeated 200 of our smaller ordered boundaries in PBEsol, on the same structures and by the same formula. Of those, 95 had a guest, and 183 were drawn at random. It gave no result on 2 more. Our DFT code's whole resistance differed from SIESTA's by a median 1.3%, and by at most 20%.", "lab_check": "We found no usable measurement of the resistance of a boundary or fault in such a compound. On elemental metals' clean boundaries this method missed its lab check, as in earlier studies, since real polycrystals resisted up to several times as much.", "results": {"r²SCAN": {"specific_resistance_fOhm_m2": 1.17, "conductance_per_fOhm_m2": 0.3545, "perfect_crystal's_ballistic_conductance_per_fOhm_m2": 0.605, "percent_of_channels_reflected": 41.4, "program's_estimate_of_the_k_sum's_error_in_the_conductance_percent": 0.6}, "PBEsol": {"specific_resistance_fOhm_m2": 1.15, "conductance_per_fOhm_m2": 0.3612, "perfect_crystal's_ballistic_conductance_per_fOhm_m2": 0.617, "percent_of_channels_reflected": 41.4, "program's_estimate_of_the_k_sum's_error_in_the_conductance_percent": 0.6}, "LAK": {"specific_resistance_fOhm_m2": 1.18, "conductance_per_fOhm_m2": 0.3505, "perfect_crystal's_ballistic_conductance_per_fOhm_m2": 0.599, "percent_of_channels_reflected": 41.5, "program's_estimate_of_the_k_sum's_error_in_the_conductance_percent": 0.6}}, "range_across_methods_as_percent_of_their_mean": 3.3, "resistivity_that_one_such_boundary_across_a_line_every_10_nm_would_add_uOhm_cm": {"r²SCAN": 11.7, "PBEsol": 11.5, "LAK": 11.8}, "copper_calculated_likewise": {"boundary": "Σ5 (210)[001] symmetric tilt boundary", "specific_resistance_fOhm_m2": {"r²SCAN": 0.142, "PBEsol": 0.14, "LAK": 0.146}, "this_boundary's_over_that": {"r²SCAN": 8.2, "PBEsol": 8.2, "LAK": 8.1}}, "the_boundary": {"about": "In r²SCAN, for the clean boundary in the periodic bicrystal. A bond joins unlike atoms within 2.94 Å. An atom is disturbed if its neighbours lie, as a root mean square, over a tenth of the shortest bond from their places in either grain.", "lattice_constants_A": [5.111, 3.345, 5.569], "energy_J_m2": 0.647, "excess_volume_A3_per_A2": -0.05, "repeat's_area_A2": 34.0, "the_boundary's_plane_is": "a glide plane", "disturbed_atoms_per_nm2": 35.3, "net_bonds_missing_per_nm2": 0.0, "shortest_distances_A": {"bicrystal": {"Ni–Ni": 2.6, "Ni–Si": 2.25, "Si–Si": 2.5}, "bulk": {"Ni–Ni": 2.64, "Ni–Si": 2.26, "Si–Si": 2.65}}}, "its_electrons": {"method": "r²SCAN", "percent_reflected_at_0.15_eV_below_the_Fermi_level_at_it_and_0.15_eV_above": [42, 41, 42], "least_and_most_Bader_charge_e": {"between_the_crystals": {"Si": [0.44, 0.56], "Ni": [-0.59, -0.39]}, "in_the_lower_crystal": {"Ni": -0.53, "Si": 0.53}}}, "structure": {"repeat_in_the_plane_A": [[5.5689, 0.0, 0.0], [0.0, 6.1081, 0.0]], "lower_crystal": {"fills_the_heights_below_A": 3.472, "vectors_A": [[5.5689, 0.0, 0.0], [0.0, 6.1081, 0.0], [0.0, -1.8314, 2.7987]], "atoms_A": [["Ni", 8.013, 5.072, 5.592], ["Ni", 5.229, 6.229, 8.348], ["Ni", 5.909, 8.367, 9.747], ["Ni", 8.694, 7.21, 6.992], ["Si", 4.641, 5.804, 6.071], ["Si", 7.425, 5.497, 7.869], ["Si", 9.281, 7.635, 9.268], ["Si", 6.497, 7.942, 7.47]]}, "atoms_between_A": [["Si", 3.715, 5.198, 3.679], ["Ni", 0.344, 5.924, 4.152], ["Ni", 3.13, 2.945, 4.186], ["Si", 0.935, 3.677, 4.676], ["Si", 1.865, 1.226, 5.064], ["Ni", 5.231, 1.967, 5.539], ["Ni", 2.446, 5.079, 5.61], ["Si", 4.649, 5.807, 6.072], ["Si", 3.72, 3.366, 6.465], ["Ni", 0.34, 4.091, 6.973], ["Ni", 3.129, 1.107, 6.997], ["Si", 0.936, 1.832, 7.442], ["Si", 1.847, 5.518, 7.896], ["Ni", 5.229, 0.129, 8.338], ["Ni", 2.443, 3.256, 8.373], ["Si", 4.638, 4.013, 8.912], ["Si", 3.692, 1.536, 9.263], ["Ni", 0.332, 2.28, 9.673], ["Ni", 3.134, 5.417, 9.812], ["Si", 0.897, 6.102, 10.302], ["Si", 1.834, 3.711, 10.608], ["Ni", 2.401, 1.458, 11.203], ["Ni", 5.244, 4.353, 11.24], ["Si", 4.549, 2.174, 11.565], ["Si", 3.748, 5.876, 12.132], ["Ni", 3.098, 3.655, 12.533], ["Ni", 0.314, 0.601, 12.549], ["Si", 0.964, 2.822, 12.95], ["Si", 1.764, 5.228, 13.517], ["Ni", 2.46, 1.299, 13.842], ["Ni", 5.185, 4.512, 13.878], ["Si", 4.618, 0.657, 14.473], ["Si", 3.681, 3.048, 14.78], ["Ni", 0.35, 2.363, 15.27], ["Ni", 3.117, 5.334, 15.409], ["Si", 0.907, 4.59, 15.819], ["Si", 1.854, 0.958, 16.17], ["Ni", 5.228, 0.202, 16.709], ["Ni", 2.445, 3.183, 16.744], ["Si", 4.631, 2.464, 17.185], ["Si", 3.72, 4.887, 17.64], ["Ni", 0.344, 4.161, 18.085], ["Ni", 3.124, 1.037, 18.109], ["Si", 0.935, 0.312, 18.616], ["Si", 1.864, 2.753, 19.009], ["Ni", 5.231, 2.025, 19.471], ["Ni", 2.446, 5.021, 19.543], ["Si", 4.649, 4.28, 20.018], ["Si", 3.719, 0.623, 20.406], ["Ni", 0.346, 5.999, 20.896], ["Ni", 3.129, 2.869, 20.93], ["Si", 0.93, 2.144, 21.403]], "upper_crystal": {"fills_the_heights_above_A": 21.61, "vectors_A": [[-5.5689, 0.0, 0.0], [0.0, -6.1081, 0.0], [0.0, 1.8314, 2.7987]], "atoms_A": [["Ni", -2.444, 1.036, 18.133], ["Ni", 0.34, -0.121, 20.889], ["Ni", -0.34, -2.259, 22.288], ["Ni", -3.125, -1.102, 19.532], ["Si", 0.928, 0.304, 18.612], ["Si", -1.856, 0.611, 20.41], ["Si", -3.712, -1.527, 21.809], ["Si", -0.928, -1.834, 20.011]]}}, "run_times": ["r²SCAN relaxation between two leads, in our DFT code (92 atoms): 12 s on one H200.", "r²SCAN transmission in our DFT code (138 atoms): 243 s on one H200.", "PBEsol transmission in our DFT code (138 atoms): 192 s on one H200.", "LAK transmission in our DFT code (138 atoms): 325 s on one H200."]}